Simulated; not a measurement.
{"formula": "La3AlGe3", "space_group": "Imm2", "property": "Bader charges", "method": {"name": "r²SCAN, with Bader's analysis of the density", "program": "our DFT code", "known_error": "In our tests on over 100 crystals, our DFT code's and VASP's mean charges of an element differed by 0.01 e in the median, and by about 0.3 e at most, in perchlorates, where our DFT code's match a calculation with all the electrons."}, "notes": ["Sites are numbered by element in the order of the structure's list, and are given only where an element's atoms differ by 0.05 e or more.", "A Bader charge is not an oxidation state: in a salt it's usually smaller, and in an alloy it also counts how the atoms share the space.", "Our own script averages the atoms' charges, and gives any maximum of the density on a bond between two like atoms of a non-metal or metalloid to those atoms.", "Electrons between the atoms, as in an electride, count as an atom's unless the density has a maximum there.", "The remaining notes are on the crystal's structure and ground state.", "r²SCAN can give a metal moments that are too large, or that the real one lacks, and can choose the wrong order."], "caution": "The crystal's structure or ground state is in some doubt; see the notes after the results.", "structure": {"cell": {"a": 4.161, "b": 4.545, "c": 19.055}, "sites": [["La", "2a", 0, 0, 0], ["La", "2a", 0, 0, 0.3702], ["La", "2b", 0, 0.5, 0.6812], ["Al", "2b", 0, 0.5, 0.2508], ["Ge", "2a", 0, 0, 0.5395], ["Ge", "2a", 0, 0, 0.8257], ["Ge", "2b", 0, 0.5, 0.1202]], "relaxed_in": "r²SCAN", "starting_structure": "a calculated one from the Alexandria database"}, "values": {"mean_charges_e": {"La": 1.26, "Al": 0.75, "Ge": -1.52}, "charges_of_unlike_sites_e": {"La1": 1.22, "La2": 1.21, "La3": 1.36, "Ge1": -1.12, "Ge2": -2.09, "Ge3": -1.34}, "mean_basin_volumes_Å3": {"La": 25.6, "Al": 15.4, "Ge": 29.4}}, "ground_state": {"method": "r²SCAN", "program": "our DFT code", "energy_above_hull_meV_per_atom": 35, "magnetic_order": "ferromagnetic", "kind_of_order_is_decided_in_this_method": false}, "notes_on_the_results": {"notes": ["The remaining notes are on the crystal's structure and ground state.", "The magnetic order is undecided, since the lowest states are too close to rank with confidence."]}, "run_times": {"this_property": ["Our DFT code, r²SCAN single point with Bader charges (7 atoms, 512 k-points, spin-polarised): 56 s on 16 vCPUs (AMD EPYC)."]}}